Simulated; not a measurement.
{"formula": "La5PtTe2", "space_group": "Pbam", "property": "Bader charges", "method": {"name": "r²SCAN+rVV10, with Bader's analysis of the density", "program": "our DFT code", "known_error": "In our tests on over 100 crystals, our DFT code's and VASP's mean charges of an element differed by 0.01 e in the median, and by about 0.3 e at most, in perchlorates, where our DFT code's match a calculation with all the electrons."}, "notes": ["Sites are numbered by element in the order of the structure's list, and are given only where an element's atoms differ by 0.05 e or more.", "A Bader charge is not an oxidation state: in a salt it's usually smaller, and in an alloy it also counts how the atoms share the space.", "Our own script averages the atoms' charges, and gives any maximum of the density on a bond between two like atoms of a non-metal or metalloid to those atoms.", "Electrons between the atoms, as in an electride, count as an atom's unless the density has a maximum there.", "The values leave out spin–orbit coupling."], "caution": "The crystal's structure or ground state is in some doubt; see the notes after the results.", "structure": {"cell": {"a": 8.388, "b": 12.91, "c": 4.609}, "sites": [["La", "2a", 0, 0, 0], ["La", "4g", 0.1366, 0.2966, 0], ["La", "4h", 0.1987, 0.5639, 0.5], ["Pt", "2c", 0, 0.5, 0], ["Te", "4h", 0.0815, 0.8246, 0.5]], "relaxed_in": "r²SCAN+rVV10", "starting_structure": "a calculated one from the Alexandria database"}, "values": {"mean_charges_e": {"La": 1.09, "Pt": -2.34, "Te": -1.56}, "charges_of_unlike_sites_e": {"La1": 0.66, "La2": 1.25, "La3": 1.15}, "mean_basin_volumes_Å3": {"La": 26.8, "Pt": 36.7, "Te": 39.3}}, "ground_state": {"method": "r²SCAN+rVV10", "program": "our DFT code", "energy_above_hull_meV_per_atom": 47, "magnetic_order": "ferromagnetic", "kind_of_order_is_decided_in_this_method": false}, "notes_on_the_results": {"notes": ["The remaining notes are on the crystal's structure and ground state.", "The magnetic order is undecided, since the lowest states are too close to rank with confidence. DFT often gives a metal weak moments that the real one lacks, so this one's may not be real."]}, "run_times": {"this_property": ["Our DFT code, r²SCAN+rVV10 single point with Bader charges (16 atoms, 180 k-points, spin-polarised): 1.9 min on 16 vCPUs (Intel Xeon)."]}}